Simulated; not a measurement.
{"material": "amorphous SiO₂/largely crystalline HfO₂ with an oxide layer of 50% Dy and 50% Nb", "family": "dipole layers between amorphous silica and largely crystalline hafnia", "design": {"dopant": "Dy", "codopant": "Nb", "share": 50}, "added_cations_1e14_per_cm2": {"Dy": 3.63, "Nb": 3.63}, "method": "Learned potentials made this structure. NEP89 quenched the two films, and PET-MAD relaxed them, and then, with every mass set to 25 u, melted the middle of the stack at 5000 K, held it at 3200 K for 4.5 ps, cooled it to 1400 K in 9 ps and then to 100 K, and relaxed it. r²SCAN in our DFT code at 500 eV (PAW, Γ point, dipole correction) then relaxed it for up to 12 steps, towards 0.12 eV/Å. Atoms tagged 0 stayed where the potentials put them, and those tagged 2 moved as one body. The undoped stacks' and crystalline oxides' values were calculated beforehand in our DFT code, with the same PAW files. A threshold shift is the vacuum step of a blank, which is the same stack with a layer of HfO₂, less this stack's. The learned potential is poor for open 4f shells, so it melted Y in place of Dy, and only the DFT relaxation tells the two apart. There Dy is trivalent, with its 4f electrons held in the core, so their levels are left out of the gap.", "check_against_measurements": "This method missed its check: for six elements, differences between mean shifts were 0.32 V off, where 0.25 was allowed and predicting no change gives 0.44. That supports a large change's direction, and not its size. The other quantities are unchecked. Measured with Dy alone, in other stacks: about −0.25 V from a 1 nm cap, of which an unknown share reached the interface (Van Elshocht et al., Journal of Vacuum Science and Technology B 27, 209, 2009). No measured shift was compared for Nb.", "limits": "There is no silicon channel, gate metal or fixed charge, and the layer was put at the interface by hand. The potentials have no explicit long-range electrostatics. PET-MAD's energies favour large dipoles more than r²SCAN's do, so it probably exaggerates differences between layers. The slab's free faces can set its gap. The melt's height is fixed by an assumed volume for each oxide, which the added thickness mostly repeats.", "note": "This is one small glass. Its step scatters from glass to glass by 0.6 to 1.2 V, depending on the layer, so only the mean of many is a prediction. A state's shares are as our DFT code divides it among the atoms, and another division would give other shares.", "caution": "Some of these results are doubtful; see the notes after them.", "zero_of_the_shifts": "The blank only adds HfO₂ to HfO₂, which should shift nothing, yet its vacuum step lies 0.26 ± 0.05 V from that of the stack with no layer, for an unknown cause. So the zero of these shifts is unsure by about that much, and those from the blank were mostly more negative than the measured ones.", "threshold_shift_of_all_cells_V": {"mean": -0.308, "standard_error": 0.074, "cells": 126, "mean_from_the_stack_with_no_layer": -0.041}, "r2SCAN": {"vacuum_step_hafnia_less_silica_eV": -0.666, "slab_gap_eV": 2.864, "highest_filled_state_shares": {"Si": 0.0, "O": 0.95, "Hf": 0.05, "Dy": 0.0, "Nb": 0.0}, "lowest_empty_state_shares": {"Si": 0.01, "O": 0.32, "Hf": 0.02, "Dy": 0.01, "Nb": 0.64}, "threshold_shift_V": -1.308, "largest_force_left_eV_per_angstrom": 0.537, "dopants": {"Dy": {"effective_coordination_number": 5.66, "oxygen_bond_angstrom": 2.275, "share_of_its_oxygens_on_Si": 0.35, "share_of_its_oxygens_on_Hf": 0.52}, "Nb": {"effective_coordination_number": 4.71, "oxygen_bond_angstrom": 1.935, "share_of_its_oxygens_on_Si": 0.26, "share_of_its_oxygens_on_Hf": 0.58}}, "Si_O_Si_bridges": 43, "oxygens_on_one_Si": 10, "O_O_bonds": 0}, "structure_from_the_learned_potentials": {"cell_angstrom": [10.5, 10.5, 30.0], "elements": "Si Si O O O Si O Si Si O O Si O O Si O O O O O O Si O O Si Si Si Si O O O Si O O O O Si O Si O O O O O Si O O O Si O O Si O Si O O Si O O O Si O Si O O O O O Si O Si O O O O Hf O Hf O Hf O O Hf O Hf Hf O O Hf O O O Hf O Hf O Hf O O O Hf O Hf O Hf Hf O Hf O O O O O O O O O O O O Hf O O O O Hf Hf O O Hf O O O Hf Hf Hf O Hf O O Hf O O O Dy O O Nb Dy O O O O O O Nb O Nb Dy O O O Nb Dy O O O O", "tags": "011011000100011110110110101111011001110111111100100100111010000011000100212111112222122221121212211111221112212111212121221212121222212221112211111111111111111111111111", "positions_angstrom": [[5.265, 9.789, 6.462], [7.593, 5.75, 9.546], [8.912, 8.598, 17.316], [4.364, 3.748, 6.867], [8.643, 5.134, 10.647], [1.862, 5.262, 12.443], [2.082, 4.79, 7.518], [4.171, 7.804, 8.476], [0.012, 1.104, 7.189], [2.558, 9.113, 11.918], [4.382, 6.175, 8.195], [0.307, 8.926, 6.198], [2.952, 1.602, 7.672], [7.34, 1.508, 13.698], [9.102, 9.079, 11.479], [7.578, 4.152, 13.25], [7.284, 6.821, 13.035], [5.263, 8.869, 7.84], [9.931, 2.767, 11.027], [7.451, 9.002, 11.65], [6.665, 4.502, 8.988], [3.553, 7.889, 11.597], [1.801, 2.931, 9.414], [0.81, 10.486, 6.301], [10.318, 1.461, 11.934], [8.231, 9.89, 6.435], [1.67, 9.542, 15.756], [6.588, 7.657, 11.803], [2.928, 4.036, 12.639], [1.373, 1.043, 11.927], [0.596, 0.721, 8.687], [6.76, 5.481, 13.77], [0.331, 9.222, 19.317], [3.448, 6.298, 5.826], [4.139, 8.991, 5.536], [9.803, 8.383, 12.744], [2.726, 0.215, 11.621], [6.942, 2.648, 11.073], [2.056, 1.378, 9.005], [9.442, 0.185, 11.44], [9.372, 8.336, 10.026], [3.765, 7.804, 17.822], [6.65, 6.768, 10.43], [5.197, 5.312, 13.307], [10.043, 4.312, 10.557], [3.988, 0.67, 12.454], [1.498, 8.148, 5.407], [10.365, 4.466, 8.994], [6.949, 2.736, 12.717], [6.758, 9.815, 5.776], [2.825, 8.132, 7.617], [5.957, 3.362, 9.928], [8.307, 6.558, 8.287], [2.994, 7.885, 6.01], [3.886, 7.936, 10.027], [2.916, 0.475, 10.016], [4.513, 4.103, 12.45], [8.932, 0.849, 6.826], [1.491, 7.941, 15.511], [9.318, 9.075, 5.508], [3.603, 5.219, 7.087], [0.397, 2.699, 7.079], [4.455, 2.186, 7.474], [5.073, 0.924, 6.637], [4.849, 4.124, 10.867], [0.758, 5.056, 11.313], [5.297, 2.321, 8.873], [10.45, 8.149, 7.616], [1.056, 3.74, 8.187], [5.052, 8.007, 12.254], [9.045, 8.014, 8.446], [8.076, 9.159, 7.868], [2.076, 5.694, 24.534], [2.201, 1.711, 17.037], [9.071, 5.694, 24.53], [8.869, 8.615, 19.312], [4.335, 1.89, 18.473], [3.913, 5.491, 20.325], [0.239, 10.207, 15.282], [8.903, 2.741, 18.116], [9.064, 2.884, 24.59], [2.07, 0.443, 24.54], [0.322, 1.735, 24.168], [0.326, 0.482, 22.584], [9.111, 1.05, 14.967], [9.078, 9.573, 23.07], [9.076, 0.445, 24.541], [0.321, 3.208, 22.781], [3.823, 6.984, 24.166], [10.356, 4.172, 18.735], [9.434, 6.947, 20.195], [5.573, 8.134, 24.593], [7.382, 5.706, 20.37], [5.569, 0.443, 24.526], [2.279, 8.484, 19.163], [7.331, 0.476, 22.584], [2.074, 4.321, 23.062], [8.994, 4.544, 20.977], [2.061, 4.632, 20.847], [2.004, 9.695, 17.37], [7.29, 9.77, 16.81], [5.469, 9.734, 20.91], [9.068, 4.319, 23.064], [7.309, 5.73, 22.584], [0.213, 5.459, 20.269], [7.051, 0.725, 20.533], [7.096, 7.678, 20.133], [5.566, 4.324, 23.066], [2.076, 2.886, 24.59], [8.108, 9.75, 14.949], [2.073, 8.136, 24.592], [5.392, 10.391, 16.355], [2.18, 9.718, 20.908], [5.644, 4.7, 20.975], [7.328, 8.454, 22.781], [2.091, 1.708, 20.358], [5.568, 5.692, 24.544], [8.983, 10.112, 20.845], [3.811, 0.474, 22.578], [1.531, 6.619, 18.923], [5.574, 9.565, 23.063], [5.566, 2.884, 24.59], [3.814, 7.493, 20.315], [3.824, 8.45, 22.773], [9.579, 3.001, 15.923], [3.818, 1.734, 24.16], [3.909, 0.79, 20.524], [3.82, 3.198, 22.765], [7.945, 5.466, 18.325], [7.322, 6.983, 24.168], [0.326, 8.454, 22.771], [0.328, 5.731, 22.579], [7.316, 3.204, 22.771], [0.457, 0.402, 20.421], [0.326, 6.988, 24.162], [2.075, 9.572, 23.064], [3.827, 5.727, 22.582], [5.375, 8.307, 19.191], [5.482, 1.846, 20.885], [4.705, 5.231, 16.489], [7.319, 1.737, 24.162], [9.078, 8.134, 24.593], [7.062, 9.916, 18.875], [3.939, 10.004, 18.889], [9.715, 8.123, 14.872], [6.387, 7.823, 17.245], [9.738, 6.0, 15.74], [3.58, 0.519, 17.133], [5.02, 0.799, 14.243], [3.51, 4.405, 18.566], [7.033, 5.707, 15.341], [5.321, 2.826, 13.096], [1.016, 5.223, 13.824], [5.547, 6.096, 18.958], [2.781, 6.555, 12.114], [0.128, 4.506, 15.368], [10.027, 1.938, 13.45], [6.527, 5.933, 17.204], [2.715, 6.309, 16.855], [6.583, 3.591, 17.418], [4.454, 2.254, 15.845], [8.247, 1.106, 16.863], [4.789, 3.399, 17.281], [1.722, 3.032, 18.661], [1.549, 4.441, 16.502], [10.36, 1.561, 18.868], [3.022, 10.315, 15.219], [7.836, 2.264, 19.617]]}, "structure_after_r2SCAN": {"cell_angstrom": [10.5, 10.5, 30.0], "elements": "Si Si O O O Si O Si Si O O Si O O Si O O O O O O Si O O Si Si Si Si O O O Si O O O O Si O Si O O O O O Si O O O Si O O Si O Si O O Si O O O Si O Si O O O O O Si O Si O O O O Hf O Hf O Hf O O Hf O Hf Hf O O Hf O O O Hf O Hf O Hf O O O Hf O Hf O Hf Hf O Hf O O O O O O O O O O O O Hf O O O O Hf Hf O O Hf O O O Hf Hf Hf O Hf O O Hf O O O Dy O O Nb Dy O O O O O O Nb O Nb Dy O O O Nb Dy O O O O", "tags": "011011000100011110110110101111011001110111111100100100111010000011000100212111112222122221121212211111221112212111212121221212121222212221112211111111111111111111111111", "positions_angstrom": [[5.265, 9.789, 6.462], [7.542, 5.776, 9.527], [8.039, 8.158, 16.879], [4.364, 3.748, 6.867], [8.585, 5.171, 10.619], [1.769, 5.248, 12.552], [2.082, 4.79, 7.518], [4.171, 7.804, 8.476], [0.012, 1.104, 7.189], [2.338, 9.064, 11.812], [4.382, 6.175, 8.195], [0.307, 8.926, 6.198], [2.952, 1.602, 7.672], [7.203, 1.491, 13.389], [8.942, 9.141, 11.446], [7.387, 4.165, 13.084], [7.111, 6.869, 12.969], [5.263, 8.869, 7.84], [9.865, 2.805, 11.071], [7.275, 9.08, 11.497], [6.665, 4.502, 8.988], [3.399, 7.875, 11.57], [1.797, 2.932, 9.409], [0.81, 10.486, 6.301], [10.241, 1.535, 12.031], [8.231, 9.89, 6.435], [0.774, 9.128, 15.532], [6.434, 7.73, 11.712], [2.776, 3.966, 12.375], [1.278, 1.073, 12.027], [0.596, 0.721, 8.687], [6.538, 5.472, 13.596], [-0.595, 8.827, 18.895], [3.448, 6.298, 5.826], [4.139, 8.991, 5.536], [9.492, 8.331, 12.693], [2.577, 0.171, 11.65], [6.904, 2.649, 10.928], [2.056, 1.378, 9.005], [9.32, 0.253, 11.607], [9.33, 8.428, 10.007], [2.769, 7.367, 17.352], [6.558, 6.789, 10.374], [5.022, 5.312, 13.046], [9.982, 4.35, 10.566], [3.892, 0.494, 12.462], [1.498, 8.148, 5.407], [10.365, 4.466, 8.994], [6.783, 2.768, 12.53], [6.758, 9.815, 5.776], [2.825, 8.132, 7.617], [5.913, 3.395, 9.86], [8.307, 6.558, 8.287], [2.994, 7.885, 6.01], [3.802, 7.908, 10.009], [2.848, 0.497, 10.068], [4.347, 4.064, 12.257], [8.932, 0.849, 6.826], [0.483, 7.549, 15.374], [9.318, 9.075, 5.508], [3.603, 5.219, 7.087], [0.397, 2.699, 7.079], [4.455, 2.186, 7.474], [5.073, 0.924, 6.637], [4.75, 4.134, 10.7], [0.539, 5.104, 11.522], [5.297, 2.321, 8.873], [10.45, 8.149, 7.616], [1.056, 3.74, 8.187], [4.91, 8.044, 12.211], [9.045, 8.014, 8.446], [8.076, 9.159, 7.868], [1.162, 5.307, 24.12], [1.644, 1.493, 16.668], [8.157, 5.307, 24.116], [7.966, 8.224, 18.944], [3.802, 1.404, 18.022], [2.99, 5.098, 19.882], [-0.605, 9.867, 15.055], [7.99, 2.519, 17.802], [8.15, 2.498, 24.176], [1.156, 0.056, 24.126], [-0.592, 1.348, 23.754], [-0.588, 0.095, 22.17], [8.517, 0.801, 14.849], [8.164, 9.186, 22.656], [8.162, 0.058, 24.128], [-0.593, 2.821, 22.368], [2.909, 6.597, 23.752], [9.453, 3.831, 18.435], [8.522, 6.603, 19.883], [4.659, 7.747, 24.179], [6.466, 5.338, 20.015], [4.655, 0.056, 24.112], [1.357, 8.038, 18.723], [6.417, 0.09, 22.17], [1.16, 3.934, 22.649], [8.073, 4.179, 20.587], [1.163, 4.196, 20.42], [1.084, 9.458, 17.11], [6.466, 9.388, 16.47], [4.574, 9.336, 20.494], [8.155, 3.932, 22.65], [6.395, 5.343, 22.17], [-0.682, 5.124, 19.925], [6.159, 0.366, 20.14], [6.185, 7.314, 19.728], [4.652, 3.936, 22.653], [1.162, 2.499, 24.177], [7.19, 9.63, 14.576], [1.159, 7.749, 24.178], [4.616, 10.026, 15.932], [1.278, 9.315, 20.472], [4.715, 4.318, 20.559], [6.414, 8.067, 22.367], [1.243, 1.288, 19.893], [4.654, 5.305, 24.131], [8.091, 9.723, 20.444], [2.897, 0.088, 22.165], [0.616, 6.183, 18.575], [4.66, 9.178, 22.649], [4.652, 2.497, 24.177], [2.891, 7.101, 19.896], [2.91, 8.063, 22.359], [8.806, 2.678, 15.743], [2.904, 1.347, 23.746], [3.036, 0.361, 20.11], [2.906, 2.811, 22.352], [7.058, 5.072, 18.017], [6.408, 6.596, 23.754], [-0.588, 8.067, 22.357], [-0.586, 5.344, 22.165], [6.402, 2.817, 22.358], [-0.428, 0.015, 19.979], [-0.588, 6.6, 23.748], [1.161, 9.185, 22.651], [2.913, 5.34, 22.168], [4.452, 7.92, 18.796], [4.571, 1.444, 20.537], [3.984, 4.867, 16.068], [6.405, 1.35, 23.748], [8.164, 7.747, 24.18], [6.233, 9.569, 18.486], [3.113, 9.586, 18.445], [8.818, 7.706, 14.622], [5.464, 7.5, 16.922], [9.12, 5.405, 14.707], [2.801, 0.073, 16.675], [5.132, 0.652, 14.06], [2.703, 3.955, 18.118], [6.59, 5.673, 15.163], [5.169, 2.795, 12.897], [1.264, 5.103, 14.076], [4.631, 5.742, 18.583], [2.661, 6.549, 12.136], [-0.465, 3.878, 14.791], [9.897, 2.08, 13.566], [5.632, 5.581, 16.875], [1.864, 5.82, 16.236], [5.828, 3.242, 16.973], [3.848, 1.925, 15.336], [7.427, 0.768, 16.545], [4.022, 2.916, 16.893], [0.82, 2.715, 18.302], [0.531, 4.009, 16.287], [9.484, 1.233, 18.474], [2.126, 9.797, 14.946], [6.953, 1.911, 19.283]]}, "notes_on_the_results": {"known_limit": "Where our DFT code holds a lanthanide's 4f shell in the core, it uses pslibrary's PAW files with an added f projector. That projector was set by agreement with VASP, so a repeat in VASP isn't wholly independent. "}, "run_times": ["melt and quench of 2 cells with the learned potential PET-MAD, 64 runs (168 atoms): 1,987 to 5,715 s each on 4 vCPUs (AMD EPYC, Intel Xeon).", "r²SCAN relaxation in our DFT code, 127 runs (168 atoms): 121 to 622 s each on 16 vCPUs (AMD EPYC, Intel Xeon).", "HSE06 single point in our DFT code, 4 runs (168 atoms): 424 to 1,151 s each on 16 vCPUs (AMD EPYC, Intel Xeon)."]}